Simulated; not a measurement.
{"formula": "Ta3SBr7", "space_group": "Cm", "property": "point defect", "of": {"defect": "O on Br's site", "site": ["Br", "4b", 0.1819, 0.2534, 0.2686]}, "method": {"name": "HSE06 supercell at one k-point, with the atoms held where r²SCAN+rVV10 left them after a search in PBEsol, and corrected for its size", "program": "VASP 6.6.1, with our DFT code for the band gap and the permittivities, and pydefect 0.10.1 for the correction"}, "notes": ["Charges from +1 to −1 were calculated, in a supercell of 55 atoms whose images lie 11.3 Å apart. There, at one mean-value k-point, away from Γ, VASP relaxed ten defect structures with PBEsol, and then, with r²SCAN+rVV10, the best at each charge that the defect held. A relaxation stops, often at its first step in the second functional, once it is predicted to gain under 4 meV more in the first or 8 meV in the second, and that gain is counted. One that runs out of steps may have up to 50 meV left. The size correction (after Kumagai and Oba) uses a static permittivity of 4.7 to 8.7 by axis. Of three sites it is on the one that is lowest at a charge of −1, by 0.02 and 0.67 eV in PBEsol. Its other charges were started only there, and on another site its levels may differ. Of the five sites that Br has, only three were calculated.", "VASP then ran HSE06 on three of the defect's structures and on the perfect cell, with the atoms held. Those are the states that were stable in r²SCAN or might become so, and the hybrid hasn't tested any other charge. The valence-band top is the perfect cell's highest level, moved by r²SCAN's step from its k-point to the true top, and the gap of 1.6 eV is HSE06's by our DFT code. These values leave out spin–orbit coupling, which hardly changes the ground state's gap.", "Only the nearest neighbours are listed, so longer bonds may be left out."], "caution": "Some of these results are doubtful; see the notes after them.", "values": {"host_band_gap_eV": 1.58, "stable_charges": [1, 0, -1], "transition_levels": [{"charges": "+1/0", "above_valence_band_eV": 0.35, "below_conduction_band_eV": 1.24}, {"charges": "0/-1", "above_valence_band_eV": 1.31, "below_conduction_band_eV": 0.27}]}, "structure": {"cell": {"a": 12.271, "b": 7.081, "c": 8.775, "beta": 133.88}, "sites": [["Ta", "2a", 0, 0, 0], ["Ta", "4b", 0.2015, 0.2007, 0.0014], ["S", "2a", -0.0016, 0, 0.7253], ["Br", "2a", 0.4367, 0, 0.2709], ["Br", "2a", 0.5209, 0, 0.7766], ["Br", "2a", 0.91, 0, 0.2203], ["Br", "4b", 0.1819, 0.2534, 0.2686], ["Br", "4b", 0.2736, 0.2463, 0.7758]], "relaxed_in": "r²SCAN+rVV10", "starting_structure": "a calculated one from the Materials Project"}, "ground_state": {"method": "r²SCAN+rVV10", "program": "our DFT code", "energy_above_hull_meV_per_atom": 0, "magnetic_order": "none"}, "notes_on_the_results": {"notes": ["As the Fermi level rises through the gap, the defect's charge goes from +1 to 0, then −1. (+1/0) lies 0.35 eV above the valence-band top and 1.24 eV below the conduction-band bottom. (0/−1) lies 1.31 eV above the valence-band top and 0.27 eV below the conduction-band bottom.", "Counting from the valence-band top, the study from r²SCAN+rVV10's energies, in the same gap, has (+1/0) at 0.35 eV; (0/−1) at 1.25 eV.", "At a charge of −1, it has 2 Ta at 1.95 Å, where Br had 2 Ta at 2.54 Å, and lies 0.8 Å off the site. At a charge of 0, with one unpaired electron and 87% of the atoms' spin on three Ta, it has 2 Ta at 1.94 Å, where Br had 2 Ta at 2.54 Å, and lies 0.9 Å off the site. At a charge of +1, it has 2 Ta at 1.92 Å, where Br had 2 Ta at 2.54 Å, and lies 0.9 Å off the site.", "At a charge of +1, HSE06 leaves a force of 0.7 eV/Å, net of any in the perfect cell, on an atom, so that state might gain up to some tenths of an eV by relaxing.", "The remaining notes are on the crystal's structure and ground state.", "At its size, the gap in r²SCAN+rVV10 is typically 20 to 40% too narrow, by our tests, and can be under half the real one."], "on_the_method": {"known_error": "Only two deep acceptors' levels were checked, which were 0.06 and 0.13 eV deeper than measured."}}, "run_times": {"this_property": ["Our DFT code, r²SCAN single point, 2 runs (11 atoms): 7 s (32 k-points) and 19 s (162 k-points) on 4 vCPUs (AMD EPYC).", "Our DFT code, r²SCAN single point with band energies (11 atoms, 32 k-points, bands at 77 k-points): 11 s on 16 vCPUs (AMD EPYC).", "Our DFT code, r²SCAN single point with band energies, 2 runs (11 atoms, 32 k-points): 10 s (bands at 15 k-points) and 14 s (bands at 31 k-points) on 4 vCPUs (AMD EPYC).", "Our DFT code, HSE06 single point with band energies (11 atoms, 4×4×4 k-mesh, bands at 3 k-points): 2.9 min on 16 vCPUs (Intel Xeon).", "Our DFT code, r²SCAN single point with band energies (11 atoms, 4×4×4 k-mesh, bands at 4 k-points): 16 s on 4 vCPUs (Intel Xeon).", "Our DFT code, r²SCAN DFPT Γ-point phonons, permittivity and Born charges with their ground state (11 atoms, 100 k-points, further k-points of its own for the field's response): 1.9 min on 16 vCPUs (Intel Xeon).", "pydefect, finite-size charge corrections, 12 runs: 2 to 4 s each on 4 vCPUs, summing to 32 s.", "Its runs, timed or not, include those on the perfect crystal, and the semilocal search for the defect's structures."]}}